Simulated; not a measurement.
{"material": "amorphous SiO₂", "defect": "Lu in place of Si", "method": "These results are calculated by density functional theory, in the hybrid HSE06 unless a key names another functional. The film is modelled by 6 periodic cells, with no surface, which were chosen from 12 for a low energy, a wide gap and few dangling bonds. First the learned potential PET-MAD-S 1.6 quenched them from the melt at about 80 K/ps, with springs to keep hot anions from pairing. r²SCAN then aged each by keeping whichever of over 100 local disturbances lowered it, and r²SCAN+rVV10 relaxed it to zero stress. Plain r²SCAN then relaxed its atoms once more. Each site is a random Si atom of a cell. The film only relaxes about the defect, and isn't melted or annealed with it, so an impurity that was there during growth may be bonded otherwise. Our plane-wave PAW DFT code relaxed each charge at fixed volume and spin, first in r²SCAN (500 eV) from distorted starts and from the neighbouring charges' structures, and then in HSE06 (450 eV) from the best of those, at the k-point (¼, ¼, ¼), with Γ too for the band edges. Spin–orbit coupling and zero-point motion are left out. Charged cells have Kumagai and Oba's correction, and vertical levels that of Gake et al., both in our own code, with the film's dielectric constants from perturbation theory in r²SCAN, at Γ in one to three of its cells.", "known_error": "In our tests, mostly on vacancies, H and main-group guests in oxides and nitrides, a site's thermodynamic level in HSE06 moved by 0.05 eV in VASP at the same structures (root mean square), by 0.2 in a cell four times as large, and by 0.2 with 60% more starts, which moved a mean of six sites by 0.1. Most hardly moved, and a few by 1 eV or more. Those starts moved HSE06's vertical levels by 0.4 eV, and formation energies in both HSE06 and r²SCAN by 0.2, apart from two sites in Si₃N₄. Where we compared them, HSE06's gaps of such cells lay from about 1.5 eV under measured ones (SiO₂ and AlN) to about 1 over (Nb₂O₅), so whether a level near an edge is in a real film's gap isn't settled.", "check_against_measurements": "In HSE06, eleven vertical levels in amorphous oxides were 0.9 eV from measured absorption, photoemission and detrapping energies (root mean square), which misses our bar of 0.6, though an absorption also has the attraction that these leave out. The error in a change was 1.2 eV, against 2.1 for predicting none. HSE06's thermodynamic levels in two silicate glasses failed against redox potentials in melts: under 80% of pairs were in order, and changes were worse than predicting none. A melt compensates each charge and these cells don't, and the errors follow the defect's charge, by about 1 eV for each unit.", "warnings": ["Some of these results are doubtful; see the notes after them."], "definitions": "A level is the Fermi level at which two relaxed charges are equal in energy, whatever barrier lies between them. A vertical level keeps the atoms of its first charge, and has no attraction between electron and hole. Each method's edges are its own highest filled and lowest empty levels of the same cell with nothing added. They can be tail states, and they and the film's own traps can lie on the miscoordinated atoms that a fast quench leaves. U is the level at which a charge gains an electron less that at which it loses one. It is given only at sites where every carrier is on or beside the defect, and the spin on the Lu changes in both steps with no bond between anions made or broken, so its mean needn't be the difference of the mean levels. A carrier counts as spread if under about half of it lies in a sphere of 15 atoms' volume. So small a cell can't hold a shallow, hydrogen-like state. A state with no unpaired electron is spin-restricted. Each method has its own state of each charge, which is the lowest that it found, except that one with a spread carrier has to be 0.7 eV lower to count, and one with a carrier trapped elsewhere 0.5 eV. Charges that weren't tried can be lower, as the film itself can trap further carriers. A bond is any contact within 0.45 Å of the covalent radii's sum that no third atom bridges at over 80°. Formation energies have the Fermi level at the method's own valence edge, and exchange atoms with hcp Lu and Si. They leave out what the glass itself gained, where undoing the defect shows a gain. If the Lu held all the change, its formal valence would be the charge plus 4. An atom's spin or share is that in its Voronoi cell.", "charges_tried": ["0", "−1"], "site": "3 of 6", "place_angstrom": [3.24, 10.19, 6.12], "bonds_of_the_Si_that_was_there_in_r2scan": "O at 1.61, O at 1.61, O at 1.61, O at 1.63 Å", "the_host_cells_atoms_by_number_of_bonds_in_r2scan": {"O": {"2": 72}, "Si": {"4": 36}}, "structure_before_relaxing_made_from_the_r2scan_host": {"lattice_angstrom": [[11.573, 0.278, -0.173], [0.278, 11.647, -0.398], [-0.173, -0.398, 12.012]], "positions_angstrom": {"O1": [11.55, 1.8, 0.83], "O2": [6.22, 11.76, 7.34], "O3": [9.06, 4.94, 7.55], "O4": [9.46, 1.67, 4.5], "O5": [2.82, 9.29, 10.07], "O6": [7.83, 0.16, 9.58], "O7": [5.97, 9.45, 3.18], "O8": [5.04, 8.09, 9.3], "O9": [9.36, 8.62, 0.98], "O10": [10.92, 0.62, 6.37], "O11": [7.13, 5.08, 9.16], "O12": [0.29, 8.32, 0.13], "O13": [6.18, 2.17, 6.28], "O14": [11.46, 4.52, 8.47], "O15": [6.84, 6.25, 6.73], "O16": [9.42, 6.23, 2.07], "O17": [9.95, 2.42, 8.13], "O18": [7.97, 3.73, 5.26], "O19": [4.25, 6.67, 6.3], "O20": [4.4, 7.66, 2.12], "O21": [3.64, 11.32, 11.55], "O22": [7.16, 9.54, 8.37], "O23": [1.06, 10.72, 11.32], "O24": [9.03, 8.34, 3.58], "O25": [0.81, 1.28, 8.5], "O26": [10.84, 4.31, 1.14], "O27": [2.21, 3.88, 9.85], "O28": [11.27, 8.5, 5.04], "O29": [9.69, 3.98, 3.41], "O30": [7.28, 8.12, 10.61], "O31": [9.84, 0.25, 11.17], "O32": [7.1, 7.46, 2.0], "O33": [9.38, 9.54, 9.69], "O34": [6.67, 11.41, 4.75], "O35": [1.03, 6.26, 1.43], "O36": [5.77, 2.05, 1.22], "O37": [2.91, 9.65, 0.79], "O38": [0.55, 5.64, 10.83], "O39": [10.62, 11.47, 8.32], "O40": [3.7, 2.53, 2.79], "O41": [3.81, 9.52, 7.5], "O42": [4.88, 0.26, 3.14], "O43": [10.87, 10.9, 0.81], "O44": [11.3, 9.16, 2.58], "O45": [2.97, 0.24, 9.46], "O46": [2.83, 4.79, 7.46], "O47": [3.2, 2.32, 7.94], "O48": [2.83, 7.27, -0.07], "O49": [8.33, 0.5, 6.56], "O50": [5.54, 6.06, 10.92], "O51": [5.14, 8.74, -0.09], "O52": [2.07, 9.24, 5.57], "O53": [10.55, 3.68, 5.95], "O54": [6.18, 2.53, 3.71], "O55": [4.28, 10.4, 4.9], "O56": [2.76, 7.27, 8.41], "O57": [4.34, 1.89, 10.96], "O58": [8.51, 7.28, 8.47], "O59": [1.81, 7.33, 3.75], "O60": [1.57, 6.69, 6.22], "O61": [5.64, 11.17, 9.85], "O62": [9.91, 10.68, 4.3], "O63": [0.06, 3.0, 11.02], "O64": [4.72, 4.18, 9.17], "O65": [2.75, 4.99, 2.92], "O66": [5.87, 7.0, 4.3], "O67": [11.7, 5.56, 3.37], "O68": [1.82, 3.33, 1.11], "O69": [5.49, 4.56, 5.28], "O70": [2.43, 0.01, 6.89], "O71": [6.23, 3.59, 11.29], "O72": [4.28, 4.17, 0.85], "Si73": [10.28, 3.91, 7.55], "Si74": [9.55, 11.15, 9.48], "Si75": [2.54, 10.13, 11.44], "Si76": [1.23, 6.99, 0.02], "Si77": [10.85, 9.31, 1.02], "Si78": [2.36, 0.97, 8.18], "Si79": [3.82, 8.29, 0.74], "Si80": [5.73, 7.65, 10.69], "Si81": [1.28, 7.89, 5.18], "Si82": [9.57, 0.42, 5.51], "Si83": [10.37, 9.19, 3.91], "Si84": [8.11, 8.6, 9.3], "Si85": [7.85, 5.89, 7.96], "Si86": [3.59, 8.6, 8.82], "Si87": [5.63, 6.13, 5.65], "Si88": [6.75, 11.07, 8.69], "Si89": [8.7, 7.67, 2.13], "Si90": [5.91, 4.7, 10.13], "Si91": [0.65, 4.19, 10.08], "Si92": [2.87, 6.34, 7.09], "Si93": [5.47, 10.8, 3.89], "Si94": [10.89, 1.11, 7.92], "Si95": [5.82, 7.87, 2.92], "Si96": [6.72, 0.65, 6.44], "Si97": [4.03, 0.35, 10.66], "Si98": [0.32, 3.05, 0.6], "Si99": [9.45, 3.27, 4.8], "Si100": [10.43, 5.05, 2.49], "Si101": [5.29, 3.13, 0.09], "Si102": [1.47, 5.98, 2.95], "Si103": [3.26, 3.78, 8.63], "Si104": [3.12, 3.77, 1.92], "Si105": [5.14, 1.8, 2.71], "Si106": [6.44, 3.27, 5.12], "Si107": [11.2, 0.36, 0.21], "Lu108": [3.24, 10.19, 6.12]}}, "gap_in_hse06_ev": 7.48, "gap_in_r2scan_ev": 6.37, "levels": [{"charges": "0/−1", "above_valence_edge_in_hse06_ev": 1.84, "below_conduction_edge_in_hse06_ev": 5.63, "above_valence_edge_in_r2scan_ev": 1.22, "notes_on_hse06": ["Here the spin changes on the atoms beside the Lu, and hardly on the Lu itself."]}], "vertical_levels": [{"from_charge": "0", "to_charge": "−1", "above_valence_edge_in_hse06_ev": 3.46, "below_conduction_edge_in_hse06_ev": 4.02}, {"from_charge": "−1", "to_charge": "0", "above_valence_edge_in_hse06_ev": 0.85, "below_conduction_edge_in_hse06_ev": 6.63}], "states_in_hse06": [{"charge": "0", "unpaired_electrons": 1, "carriers": "on or beside the defect", "lowest_of_the_charges_tried_at_fermi_levels": "below 1.84 eV", "formation_energy_in_r2scan_ev": 1.91, "bonds_of_the_added_Lu": "O at 2.00, O at 2.04, O at 2.10, O at 2.25, O at 2.46 Å", "atoms_with_most_spin": [{"atom": "O41", "spin": 0.73, "from_the_added_atom_angstrom": 2.3, "bonds": "Si at 1.66, Lu at 2.25 Å"}, {"atom": "O52", "spin": 0.2, "from_the_added_atom_angstrom": 2.0, "bonds": "Si at 1.59, Lu at 2.04 Å"}], "other_minima": [{"uncorrected_energy_over_this_in_hse06_ev": 0.43, "unpaired_electrons": 1}], "unpaired_electrons_tried_in_either_method": [1], "starts": {"HSE06": 3, "r²SCAN": 9}, "largest_force_ev_per_angstrom": 0.024, "relaxed_positions_of_atoms_that_moved_over_0.15_angstrom": {"O2": [6.17, 11.95, 7.36], "O3": [9.14, 5.11, 7.48], "O5": [2.71, 9.17, 10.08], "O7": [6.25, 9.47, 3.03], "O10": [10.63, 0.54, 6.52], "O13": [5.92, 2.05, 5.85], "O18": [8.01, 3.55, 5.46], "O21": [3.49, 11.33, 11.41], "O22": [7.1, 9.67, 8.3], "O23": [0.93, 10.62, 11.27], "O25": [0.74, 1.41, 8.42], "O26": [10.85, 4.14, 1.23], "O28": [11.23, 8.35, 5.07], "O29": [9.59, 4.04, 3.51], "O30": [7.25, 8.3, 10.56], "O31": [9.66, 0.17, 11.39], "O32": [7.16, 7.31, 2.0], "O34": [5.83, 11.13, 4.99], "O35": [1.1, 6.09, 1.44], "O36": [6.01, 2.16, 0.96], "O39": [10.63, 11.66, 8.55], "O40": [3.99, 2.44, 2.66], "O41": [3.72, 9.38, 7.53], "O42": [5.71, 0.39, 2.88], "O43": [10.92, 10.84, 0.94], "O45": [2.86, 0.19, 9.32], "O47": [3.29, 2.36, 8.13], "O49": [7.98, 0.33, 6.11], "O50": [5.72, 6.13, 10.94], "O52": [2.08, 9.0, 5.64], "O54": [6.48, 2.85, 3.42], "O55": [3.89, 10.59, 3.47], "O59": [1.81, 7.15, 3.77], "O60": [1.5, 6.5, 6.21], "O64": [4.69, 4.4, 9.15], "O65": [2.85, 4.85, 2.93], "O67": [11.79, 5.36, 3.38], "O68": [1.88, 3.17, 1.19], "O69": [5.59, 4.61, 5.17], "O70": [2.4, 0.43, 6.65], "O71": [6.23, 3.61, 11.1], "Si74": [9.48, 11.24, 9.58], "Si78": [2.3, 1.09, 8.08], "Si81": [1.25, 7.72, 5.19], "Si82": [9.46, 0.35, 5.43], "Si84": [8.06, 8.72, 9.22], "Si86": [3.5, 8.46, 8.89], "Si93": [5.44, 10.82, 3.38], "Si96": [6.39, 0.57, 6.26], "Si97": [3.91, 0.36, 10.53], "Si101": [5.3, 3.16, -0.1], "Si102": [1.53, 5.8, 2.96], "Si104": [3.24, 3.66, 1.89], "Si105": [5.53, 1.94, 2.49], "Si106": [6.49, 3.29, 4.98], "Lu108": [3.54, 10.42, 5.54]}}, {"charge": "−1", "unpaired_electrons": 0, "lowest_of_the_charges_tried_at_fermi_levels": "above 1.84 eV", "formation_energy_in_r2scan_ev": 3.14, "correction_included_in_hse06_ev": 0.24, "bonds_of_the_added_Lu": "O at 2.02, O at 2.03, O at 2.11, O at 2.14, O at 2.70 Å", "unpaired_electrons_tried_in_either_method": [0], "starts": {"HSE06": 2, "r²SCAN": 7}, "largest_force_ev_per_angstrom": 0.015, "relaxed_positions_of_atoms_that_moved_over_0.15_angstrom": {"O1": [11.67, 1.68, 0.78], "O2": [6.2, 11.99, 7.44], "O3": [9.12, 5.11, 7.47], "O7": [6.27, 9.44, 3.05], "O8": [5.06, 7.88, 9.36], "O10": [10.66, 0.57, 6.49], "O12": [0.34, 8.24, 0.28], "O13": [5.91, 2.04, 5.91], "O17": [9.84, 2.52, 8.15], "O18": [7.97, 3.54, 5.45], "O21": [3.49, 11.38, 11.49], "O23": [0.98, 10.55, 11.24], "O25": [0.73, 1.44, 8.43], "O26": [10.82, 4.07, 1.22], "O27": [2.2, 4.02, 9.9], "O28": [11.1, 8.19, 5.06], "O29": [9.54, 4.01, 3.49], "O30": [7.29, 8.28, 10.63], "O31": [9.73, 0.14, 11.37], "O32": [7.15, 7.3, 1.95], "O34": [5.93, 11.1, 5.04], "O35": [1.07, 6.03, 1.43], "O36": [5.99, 2.1, 1.01], "O39": [10.59, 11.66, 8.51], "O40": [3.93, 2.4, 2.66], "O41": [4.05, 9.54, 7.62], "O42": [5.61, 0.34, 2.94], "O43": [10.95, 10.83, 0.93], "O45": [2.82, 0.29, 9.4], "O47": [3.25, 2.42, 8.12], "O49": [8.01, 0.38, 6.21], "O50": [5.85, 6.06, 11.05], "O52": [1.83, 9.07, 5.53], "O54": [6.4, 2.81, 3.47], "O55": [3.91, 10.46, 3.65], "O59": [1.72, 7.11, 3.77], "O60": [1.5, 6.52, 6.22], "O64": [4.69, 4.39, 9.28], "O65": [2.83, 4.82, 2.94], "O67": [11.76, 5.27, 3.37], "O70": [2.42, 0.42, 6.71], "O71": [6.29, 3.55, 11.15], "Si78": [2.3, 1.12, 8.1], "Si81": [1.15, 7.71, 5.19], "Si83": [10.3, 9.05, 3.97], "Si93": [5.43, 10.76, 3.49], "Si96": [6.41, 0.57, 6.32], "Si97": [3.89, 0.39, 10.58], "Si102": [1.5, 5.76, 2.96], "Si104": [3.23, 3.65, 1.89], "Si105": [5.47, 1.88, 2.53], "Lu108": [3.45, 10.27, 5.73]}}], "notes_on_the_results": {"warnings": ["HSE06 often shares a hole between two O in silica, as at five of our six sites of Al there, where spin resonance finds it on one."]}}